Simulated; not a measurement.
{"formula": "Ba2ScGaO5", "space_group": "Imma", "property": "lattice thermal conductivity", "of": {"temperature_K": 600}, "method": {"name": "the phonons' Boltzmann equation with three-phonon, four-phonon and isotope scattering, and wave-like tunnelling between branches, on forces from r²SCAN", "program": "The DFT code, phono3py 4.13 and FourPhonon 1.3, with our own scripts for the force constants", "known_error": "In our test of r²SCAN near 300 K on 7 crystals with such strongly damped phonons, it was typically a factor of 1.4 from the measured value, and mostly too low."}, "notes": ["The crystal is taken as perfectly ordered, and any mixing of its elements on one kind of site, as in a solid solution, would usually lower the conductivity, and greatly if their masses differ widely.", "The conductivity is a mean over directions, for the perfect lattice as it is at 0 K, whether or not that survives to this temperature.", "The force constants were fitted to the forces in 78 randomly displaced supercells, with Born charges found by perturbation theory with r²SCAN.", "The strongest bonds set the cubic forces' share, which says little of a loosely held atom.", "The carriers' medians are weighted by the heat that each mode carries, and that of the free path needn't be the product of the other two. These medians follow whichever modes still carry the heat, so more scattering can raise them.", "Branches are counted from the lowest at each wavevector.", "The phonons' mesh has 378 wavevectors, and a listed mode's share of the heat is that of all its equivalent wavevectors together. The modes nearest Γ also stand for the longer waves that the mesh misses, so their shares, and those of the lowest frequencies, depend on the mesh. The four-phonon rates are sampled at random, so the lifetime and share of a mode that is scattered mostly that way can be far off.", "Tunnelling between branches is in the conductivity, and is left out of the shares of the heat and of the medians.", "An element's sites are numbered in the order in which the structure lists them.", "Wavevectors q are in the reciprocal axes of the conventional cell. After ≡ comes the shortest equivalent one.", "The remaining notes are on the crystal's structure and ground state.", "The gap in r²SCAN is typically 20 to 30% too narrow, by our tests."], "caution": "Some of these results are doubtful; see the notes after them.", "values": {"conductivity_W_per_m_K": 1.8, "conductivity_by_axis_W_per_m_K": {"a": 2.1, "b": 1.5, "c": 1.8}, "isotopically_pure_conductivity_W_per_m_K": 1.8, "conductivity_in_100_nm_grains_W_per_m_K": 1.6, "conductivity_by_axis_within_one_100_nm_grain_W_per_m_K": {"a": 1.9, "b": 1.4, "c": 1.5}, "frequency_below_which_heat_is_carried_in_100_nm_grains_cm-1": {"50%": 68, "90%": 395}, "percent_of_heat_by_the_lowest_three_branches_in_100_nm_grains": 56, "lattice_thermal_diffusivity_mm2_per_s": 0.69, "isochoric_heat_capacity_MJ_per_m3_K": 2.57, "heat_carriers": {"median_free_path_nm": 8.2, "median_speed_km_per_s": 2.7, "median_lifetime_ps": 2.7, "percent_of_heat_capacity_that_carries_half_the_heat": 0.69}, "frequency_below_which_heat_is_carried_cm-1": {"50%": 58, "90%": 360}, "percent_of_heat_by_frequency_cm-1": {"0 to 100": 69, "100 to 200": 9, "200 to 300": 7, "300 to 400": 6, "400 to 500": 3, "500 to 600": 1, "over 600": 4}, "percent_of_heat_by_branch": {"1": 21, "2": 21, "3": 21, "4": 2, "5": 1, "6": 1, "7 to 54": 33}, "modes_that_carry_the_most_heat": [{"branch": 3, "at": "q = (0, 0, 1/7)", "equivalent_wavevectors": 2, "frequency_cm-1": 47, "speed_km_per_s": 5.5, "lifetime_ps": 14, "percent_of_heat": 6.1}, {"branch": 3, "at": "q = (1/9, 0, 1/7)", "equivalent_wavevectors": 4, "frequency_cm-1": 58, "speed_km_per_s": 5.3, "lifetime_ps": 5.6, "percent_of_heat": 3.4}, {"branch": 3, "at": "q = (0, 1/3, 0)", "equivalent_wavevectors": 2, "frequency_cm-1": 40, "speed_km_per_s": 5.4, "lifetime_ps": 6.5, "percent_of_heat": 2.4}, {"branch": 1, "at": "q = (1/9, 0, 0)", "equivalent_wavevectors": 2, "frequency_cm-1": 20, "speed_km_per_s": 3.1, "lifetime_ps": 24, "percent_of_heat": 2.4}, {"branch": 2, "at": "q = (1/9, 0, 1/7)", "equivalent_wavevectors": 4, "frequency_cm-1": 35, "speed_km_per_s": 3.2, "lifetime_ps": 9.7, "percent_of_heat": 2.2}, {"branch": 3, "at": "q = (0, 1/3, 1/7)", "equivalent_wavevectors": 4, "frequency_cm-1": 61, "speed_km_per_s": 4.9, "lifetime_ps": 4.0, "percent_of_heat": 2.1}, {"branch": 2, "at": "q = (1/9, 0, 0)", "equivalent_wavevectors": 2, "frequency_cm-1": 20, "speed_km_per_s": 3.2, "lifetime_ps": 20, "percent_of_heat": 2.1}, {"branch": 1, "at": "q = (1/9, 1/3, 0)", "equivalent_wavevectors": 4, "frequency_cm-1": 30, "speed_km_per_s": 3.0, "lifetime_ps": 11, "percent_of_heat": 2.0}], "heat_capacity_weighted_anharmonic_linewidth_percent_of_frequency": 7.8, "that_linewidth_without_four_phonon_scattering_percent": 5.2, "cubic_forces_at_classical_thermal_displacements_percent_of_harmonic": 24, "four_phonon_percent_of_heat_carrying_phonons_scattering": 22, "tunnelling_percent_of_conductivity": 33}, "structure": {"cell": {"a": 5.903, "b": 15.39, "c": 6.053}, "sites": [["Ba", "8h", 0, 0.1185, 0.5038], ["Sc", "4a", 0, 0, 0], ["Ga", "4e", 0, 0.25, 0.0629], ["O", "4c", 0.25, 0.25, 0.25], ["O", "8g", 0.25, 0.0099, 0.25], ["O", "8h", 0, 0.1426, 0.9369]], "relaxed_in": "r²SCAN", "starting_structure": "a guess, made by putting other elements into another crystal's structure, and relaxing or resizing it with learned potentials"}, "ground_state": {"method": "r²SCAN", "program": "dft", "energy_above_hull_meV_per_atom": 11, "magnetic_order": "none"}, "notes_on_the_results": {"notes": ["The conductivity would be 23% higher without four-phonon scattering, and unchanged in the relaxation-time approximation.", "Our own correction for the longest sound waves, which phono3py's mesh samples poorly, gives 11% of the conductivity.", "The grains' walls are taken to scatter every phonon. The conductivity in grains includes 0.59 W/(m K) of tunnelling, which was calculated again with the walls' scattering added to the modes' widths. The values by axis within one grain include tunnelling.", "Tunnelling isn't calculated again for the mean values without four-phonon scattering and with one isotope of each element, but is held at 0.59 W/(m K).", "By the fitted force constants, the lowest optical mode at Γ is 77 cm⁻¹, with 97% of its kinetic energy on O (81% on O1 and 15% on O3); and the lowest mode of the waves that double the cell, at the zone-boundary point q = (0, 0, 1) ≡ (0, 1, 0), is 51 cm⁻¹, moving the atoms mostly along c, with 73% of its kinetic energy on Ba, 16% on O and 11% on Sc. A mode can be low because its atoms are heavy, so these shares needn't show which atom is held most loosely.", "At 600 K its phonons are strongly damped. Heat then also shifts their frequencies, which is left out, and can change the value by a third or more.", "A separate calculation of its harmonic spectrum, by frozen waves, found no imaginary mode at its own wavevectors.", "The remaining notes are on the crystal's structure and ground state.", "The crystal lies 11 meV per atom above another structure of this formula, one from our own calculations in space group Cmcm."]}, "run_times": {"this_property": ["Drawing of randomly displaced supercells: 2 s on 4 vCPUs (AMD EPYC).", "r²SCAN single point, 56 runs: from 6 s (90 atoms, 2 k-points) to 24 s (90 atoms, 6 k-points) on 16 vCPUs, summing to 13 min.", "r²SCAN single point, 26 runs: from 18 s (54 atoms, 4 k-points) to 38 s (72 atoms, 3 k-points) on 4 vCPUs (AMD EPYC), summing to 10 min.", "r²SCAN DFPT permittivity and Born charges with their ground state (18 atoms, 32 k-points, further k-points of its own for the field's response): 17 s on 16 vCPUs (AMD EPYC).", "phono3py and FourPhonon, phonon Boltzmann transport with three-phonon scattering and randomly sampled four-phonon processes, after a fit of force constants to given forces (18 atoms, 378 three-phonon q-points): 2.9 min on 16 vCPUs (Intel Xeon).", "Together these used 5.1 vCPU-hours."]}}